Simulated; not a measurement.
{"formula": "Bi2O3", "space_group": "P-42_1c", "property": "point defect", "of": {"defect": "Pb on Bi's site"}, "method": {"name": "DD-RSH-CAM supercell at one k-point, with the atoms held where r²SCAN left them after a search in PBEsol, and corrected for its size", "program": "VASP 6.6.1, with our DFT code for the band gap and the permittivities, and pydefect 0.10.1 for the correction", "known_error": "Four deep acceptors' levels were 0.4 to 1.2 eV deeper than measured."}, "notes": ["Charges from +1 to −1 were calculated, in a supercell of 60 atoms whose images lie 9.7 Å apart. There, at one mean-value k-point, away from Γ, VASP relaxed nine defect structures with PBEsol, and then, with r²SCAN, the best at each charge that the defect held. A relaxation stops, often at its first step in the second functional, once it is predicted to gain under 4 meV more in the first or 8 meV in the second, and that gain is counted. One that runs out of steps may have up to 50 meV left. The size correction (after Kumagai and Oba) uses a static permittivity of 19 to 42 by axis.", "VASP then ran DD-RSH-CAM on four of the defect's structures and on the perfect cell, with the atoms held. Those are the states that were stable in r²SCAN or might become so, and the hybrid hasn't tested any other charge. The valence-band top is the perfect cell's highest level, moved by r²SCAN's step from its k-point to the true top, and the gap of 3.3 eV is DD-RSH-CAM's by our DFT code. These values leave out spin–orbit coupling, which narrows the ground state's gap by 0.17 eV. DD-RSH-CAM's share of exact exchange falls from 100% at short range to 18% at long range, which is the inverse of the crystal's electronic permittivity, and is half way between at 0.4 Å.", "Spin–orbit coupling is left out, and could move a level in the 6p shell of Pb by half an eV or more, though hardly one in its 6s shell.", "Only the nearest neighbours are listed, so longer bonds may be left out.", "In our tests on nine oxides of Zn, Cd or main-group metals, DD-RSH-CAM's gap was always wider than the measured one, by 0.7 eV on average. So this gap may be too wide, and levels may lie nearer one edge or both than is given.", "The remaining notes are on the crystal's structure and ground state.", "A real form can lie above another if it is made at high pressure or temperature. DFT can also misrank two forms, as r²SCAN puts rutile above anatase, and hcp Co above bcc.", "With spin–orbit coupling a gap in r²SCAN is usually too narrow, so it needn't be nearer the real one than the gap without."], "caution": "Some of these results are doubtful; see the notes after them.", "structure": {"cell": {"a": 7.851, "c": 5.637}, "sites": [["Bi", "8e", 0.0271, 0.2586, 0.243], ["O", "4d", 0, 0.5, 0.4018], ["O", "8e", 0.1794, 0.2111, 0.5467]], "relaxed_in": "r²SCAN", "starting_structure": "a measured one from the Crystallography Open Database"}, "values": {"host_band_gap_eV": 3.27, "stable_charges": [1, -1], "transition_levels": [{"charges": "+1/-1", "above_valence_band_eV": 1.53, "below_conduction_band_eV": 1.74}]}, "ground_state": {"method": "r²SCAN", "program": "our DFT code", "energy_above_hull_meV_per_atom": 8, "magnetic_order": "none"}, "notes_on_the_results": {"notes": ["As the Fermi level rises through the gap, the defect's charge goes from +1 to −1. (+1/−1) lies 1.53 eV above the valence-band top and 1.74 eV below the conduction-band bottom. It takes more than one electron at once (negative U), and there the charge 0 lies 0.15 eV higher.", "Counting from the valence-band top, the study from r²SCAN's energies, in HSE06's gap of 2.7 eV, has (+1/−1) at 1.11 eV. That puts (+1/−1) 1.57 eV below HSE06's conduction-band bottom.", "At a charge of −1, it has 4 O at 2.26 to 2.53 Å, where Bi had 4 O at 2.11 to 2.38 Å. At a charge of +1, it has 5 O at 2.10 to 2.30 Å, where Bi had 4 O at 2.11 to 2.38 Å, and lies 0.3 Å off the site.", "At a charge of 0, DD-RSH-CAM leaves a force of 0.7 eV/Å, net of any in the perfect cell, on an atom of a localised state that misses being stable by 0.15 eV, so that state might gain up to some tenths of an eV by relaxing.", "The remaining notes are on the crystal's structure and ground state.", "The crystal lies 8 meV per atom above another structure of this formula, a measured one (COD 1526458) in space group P2_1/c.", "Without spin–orbit coupling, a wide gap in r²SCAN of an oxide of Bi is typically within about 10% of the measured edge of absorption."]}, "run_times": {"this_property": ["Our DFT code, r²SCAN DFPT permittivity and Born charges with their ground state (20 atoms, 48 k-points, further k-points of its own for the field's response): 30 s on 16 vCPUs (AMD EPYC).", "Our DFT code, RPA@r²SCAN dielectric matrix at one q-point with its ground state (20 atoms, 2 k-points, 1,449 empty bands, 150 eV screening cutoff): 38 s on 16 vCPUs (AMD EPYC).", "Our DFT code, DD-RSH-CAM single point (20 atoms, 36 k-points): 94 s on 16 vCPUs (AMD EPYC).", "Our DFT code, r²SCAN single point (20 atoms, 24 k-points): 14 s on 4 vCPUs (AMD EPYC).", "Our DFT code, HSE06 single point (20 atoms, 36 k-points): 66 s on 16 vCPUs (AMD EPYC).", "Our DFT code, r²SCAN single point with band energies (20 atoms, 54 k-points, bands at 4 k-points): 16 s on 4 vCPUs (AMD EPYC).", "Our DFT code, r²SCAN DFPT Γ-point phonons, permittivity and Born charges with their ground state (20 atoms, 48 k-points, further k-points of its own for the field's response): 80 s on 16 vCPUs (AMD EPYC).", "pydefect, finite-size charge corrections, 20 runs: 2 to 3 s each on 4 vCPUs, summing to 46 s.", "Its runs, timed or not, include those on the perfect crystal, and the semilocal search for the defect's structures."]}}